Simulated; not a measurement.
{"formula": "LaCrTaO6", "space_group": "P-31c", "property": "magnetic ordering temperature, exchange couplings and magnons", "method": {"name": "r²SCAN+U (U = 1 eV on Cr) fit to collinear orders' energies, with a classical Monte Carlo", "program": "The DFT code and UppASD 6.0.2", "known_error": "On oxides and fluorides with a U it was mostly too low, and came within a quarter of the measured ordering temperature for 7 of 9 in our first test but only 1 of 11 in a second, where it gave 0.1 to 2 times the measured one, and it was far too high for a ferromagnetic iodide."}, "notes": ["The couplings are from the energies of collinear orders, with the relaxed crystal held. 10 runs were made, in cells of up to 36 atoms. The k-meshes have 48 to 108 points.", "The Curie–Weiss temperature is much rougher than an ordering temperature, and can have the wrong sign where couplings compete.", "A coupling's neighbours are the number of such pairs that an atom of its first site has, on average.", "With the same couplings, quantum spins S would have mean-field and Curie–Weiss temperatures (S + 1)/S times as large as these classical ones.", "With a U the couplings and magnons may still be too strong. Classical spins order too low, which can hide that in the temperature.", "The values leave out spin–orbit coupling.", "The remaining notes are on the crystal's structure and ground state.", "r²SCAN+U can choose the wrong magnetic order, or give one to a crystal that really has none."], "values": {"curie_temperature_K": 12, "mean_field_temperature_K": 16, "curie_weiss_temperature_K": 16, "model_keeps_the_order": true, "magnon_bandwidth_meV": 5.4, "spin_wave_stiffness_meV_Å2": 21, "exchange_stiffness_pJ_per_m": 0.14, "mean_spins_with_what_they_induce_μB": {"Cr": 2.0}, "chief_couplings": [{"pair": "Cr–Cr", "distance_Å": 5.15, "neighbours": 6, "J_meV": 0.34}, {"pair": "Cr–Cr", "distance_Å": 5.98, "neighbours": 6, "J_meV": 0.33}]}, "structure": {"cell": {"a": 5.148, "c": 10.386}, "sites": [["La", "2b", 0, 0, 0], ["Cr", "2c", "1/3", "2/3", 0.25], ["Ta", "2d", "2/3", "1/3", 0.25], ["O", "12i", 0.0095, 0.3772, 0.1461]], "relaxed_in": "r²SCAN+U (U = 1 eV on Cr)", "starting_structure": "a calculated one from the Open Quantum Materials Database"}, "ground_state": {"method": "r²SCAN+U", "program": "dft", "energy_above_hull_meV_per_atom": 64, "magnetic_order": "ferromagnetic"}, "notes_on_the_results": {"notes": ["They are fitted to E = −Σ J e·e over pairs of unit vectors, so a positive J favours parallel spins. There are 3 couplings, out to 7.9 Å, which take in those of longer bonds. Of the couplings, 1 is too small to tell from none, and taken as none. The fit misses the energies by 0.00 meV per spin, where those energies span 2.7 meV per spin.", "All of one atom's couplings add up to: Cr +4.05 meV.", "In the model this order is stable against every small turn, so no spiral, canting or other order lies lower.", "The magnons are from linear spin-wave theory without anisotropy. Their stiffness is the geometric mean of three principal values that run from 18 to 27 meV Å².", "The remaining notes are on the crystal's structure and ground state.", "In our tests on oxides of tetravalent or pentavalent Cr, so narrow a gap in r²SCAN with a U was typically a quarter of HSE06's. So it may be several times too narrow, though the only one that we could set against measurement was too wide."]}, "run_times": {"this_property": ["r²SCAN+U single point, 2 runs (18 atoms, 108 k-points, spin-polarised): 32 to 35 s each on 4 vCPUs (AMD EPYC).", "r²SCAN+U single point, 8 runs (36 atoms, spin-polarised): from 13 s (48 k-points) to 87 s (54 k-points) on 16 vCPUs (AMD EPYC), summing to 4.8 min.", "UppASD, classical Heisenberg Monte Carlo temperature scan with the model's ground state and spin waves (2 spins and 12 couplings per cell, supercells of some thousands of spins): 27 s on 16 vCPUs (Intel Xeon).", "Together these used 88 vCPU-minutes."]}}